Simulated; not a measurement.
{"formula": "Li2Hg2In", "space_group": "P4/mbm", "property": "relaxed structure and formation energy", "method": {"name": "r²SCAN", "program": "our DFT code", "known_error": "On alloys and other crystals with few anions or none in our tests, it missed measured formation enthalpies by 0.05 eV per atom and volumes by 1.5% on average. Its competing phases and elements may have used any of our builds. Put on one zero, their energies agreed within 0.13 meV per atom in nine of ten, but about one magnetic run in fifty ended in another state."}, "notes": ["A learned potential took the relaxation's first steps, and DFT finished it. No distortion of lower symmetry was looked for, except any that an order of spins or orbitals brings, so the crystal may be unstable against one.", "The values with spin–orbit coupling rest on a further run, with no atom moved. All the others leave it out. In our tests on six compounds, our DFT code and VASP differed by 0.01 eV per atom on average in the coupling's effect on the formation energy.", "The hull is built from a list of measured and predicted phases of these elements, in the same method. Most of those were relaxed by a learned potential and then loosely by DFT, which in a few left the potential's cell as it was.", "The states at the Fermi level are averaged over about 0.1 eV.", "Our list of phases has no other structure of this formula, so none was compared."], "values": {"formation_energy_eV_per_atom": -0.315, "energy_above_hull_meV_per_atom": 9, "cohesive_energy_eV_per_atom": 1.61, "band_gap_eV": 0.0, "states_at_fermi_level_per_eV_per_atom": 0.32, "unenhanced_sommerfeld_coefficient_mJ_per_K2_per_mol_of_atoms": 0.75, "density_g_per_cm3": 8.8, "volume_Å3_per_atom": 19.99, "magnetic_order": "none", "formation_energy_with_spin_orbit_eV_per_atom": -0.35, "band_gap_with_spin_orbit_eV": 0.0, "states_at_fermi_level_with_spin_orbit_per_eV_per_atom": 0.32, "dimensions_of_bonding": 3, "is_polar": false, "nearest_neighbours_Å": {"Li–Hg": 2.77, "Hg–In": 3.03}, "neighbours": {"Li": "6 Hg (2 at 2.77 and 4 at 2.86 Å), 2 Li at 3.31 Å and 4 In at 3.35 Å", "Hg": "6 Li (2 at 2.77 and 4 at 2.86 Å), 3 Hg (1 at 2.96 and 2 at 3.31 Å) and 2 In at 3.03 Å", "In": "4 Hg at 3.03 Å, 2 In at 3.31 Å and 8 Li at 3.35 Å"}, "lowest_mixture_of_other_formulas": [{"formula": "LiHg2", "space_group": "I4/mmm", "share_of_atoms": 0.5, "formation_energy_eV_per_atom": -0.28, "structure_is_from": "OQMD"}, {"formula": "Li5In6", "space_group": "P-1", "share_of_atoms": 0.367, "formation_energy_eV_per_atom": -0.364, "structure_is_from": "our own calculations"}, {"formula": "LiHg", "space_group": "Pm-3m", "share_of_atoms": 0.133, "formation_energy_eV_per_atom": -0.379, "structure_is_from": "the Materials Project"}], "energy_above_that_mixture_meV_per_atom": 9}, "structure": {"cell": {"a": 7.77, "c": 3.311}, "sites": [["Li", "4g", 0.1635, 0.6635, 0], ["Hg", "4h", 0.3655, 0.8655, 0.5], ["In", "2b", 0, 0, 0.5]], "relaxed_in": "r²SCAN", "before_relaxation": {"source": "a calculated one from the Alexandria database", "space_group": "P4/mbm", "cell": {"a": 7.96, "c": 3.237}, "sites": [["Li", "4g", 0.1604, 0.6604, 0], ["Hg", "4h", 0.3633, 0.8633, 0.5], ["In", "2b", 0, 0, 0.5]]}}, "notes_on_the_results": {"notes": ["The formation energy is relative to bcc Li, solid Hg and tetragonal In.", "The relaxed crystal is itself among the listed phases, one from Alexandria.", "No lower state came from starting with parallel spins."]}, "run_times": {"relaxation_and_ground_state": ["The learned potential PET-MAD, first guess at the structure, which DFT may not use (10 atoms): 11 s on 4 vCPUs (Intel Xeon).", "Our DFT code, r²SCAN single point, 5 runs (10 atoms): from 9 s (192 k-points, light settings) to 21 s (450 k-points) on 4 vCPUs (Intel Xeon), summing to 74 s.", "Our DFT code, r²SCAN relaxation (10 atoms, 192 k-points, 4 steps): 21 s on 4 vCPUs (Intel Xeon).", "Our DFT code, r²SCAN single point with band energies (10 atoms, 216 k-points, bands at 129 k-points): 9 s on 16 vCPUs (Intel Xeon).", "Our DFT code, r²SCAN single point with density of states (10 atoms, 108 k-points, 864-point k-mesh for the density of states): 17 s on 4 vCPUs (Intel Xeon).", "Our DFT code, r²SCAN+SOC single point with density of states (10 atoms, 108 k-points, 864-point k-mesh for the density of states): 20 s on 16 vCPUs (Intel Xeon).", "Together these used 16 vCPU-minutes."]}}